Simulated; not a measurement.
{"series": "Permittivity and gap: rutile TiO₂ with 1 M for Ti and 1 interstitial M in 16 formula units, in the lowest arrangement found, stress-free", "what_changes": "M", "about": "These values are gathered from the members' own records, and the series may have further members that aren't given here. A pair of members is compared in the methods that have both. The methods disagree on it if two put it in opposite orders, each by more than any stated margin, and it's otherwise too close to tell if one is within that margin. Signs are counted likewise. A percentage is null where the mean size is within the margin. Agreement between methods doesn't show that they're right.", "quantities": [{"quantity": "1000 over the mean static permittivity", "methods_and_checks": ["DFT in VASP at 0 K, in small ordered cells, from structures that the learned potential PET-MAD proposed. Each functional has its own relaxations. A ferroelectric cell's permittivity is that of one frozen domain. So a dopant or strain that makes it more polar can lower it here, and yet raise it at room temperature, by bringing the Curie point nearer. No such permittivity has a check against measurements. Of the checks against measurements that bear on such cells, r²SCAN+rVV10 passed 1 and missed 3, as the members' records say. It missed the check of changes with doping and alloying. A doped cell is one arrangement in one shape of cell, either of which can decide the sign of a change. Undoped rutile TiO₂ is much too soft here. Its permittivity in r²SCAN+rVV10 is about 270 along a and 440 along c, against a measured 90 and 167 at room temperature, and 115 and 251 at 4 K (Samara and Peercy). So it probably turns polar too readily with strain or dopants. In PBEsol even the stress-free crystal distorts, by its vibration at (½, ½, ¼), which the real one doesn't."], "members": [{"member": "Be", "note": "Its own record lists a doubt.", "r²SCAN+rVV10": 6.9, "PBEsol": 4.7, "LDA": 7.7}, {"member": "Mg", "note": "By formal charges, its ions' shifts give a polarisation in µC/cm² of 2.3 in r²SCAN+rVV10, 3.3 in PBEsol and 1.7 in the LDA. Its own record lists a doubt.", "r²SCAN+rVV10": 14.4, "PBEsol": 13.5, "LDA": 14.3}, {"member": "Zn", "note": "By formal charges, its ions' shifts give a polarisation in µC/cm² of 4 in r²SCAN+rVV10, 4 in PBEsol and 2.5 in the LDA. Its own record lists a doubt.", "r²SCAN+rVV10": 8.8, "PBEsol": 6.9, "LDA": 8.6}], "agreement": {"margin": 0.4, "all methods": {"on_each_member's_sign": {"agree": 3, "disagree": 0}, "on_each_pair's_order": {"agree": 3, "disagree": 0}}, "PBEsol against r²SCAN+rVV10": {"on_each_member's_sign": {"agree": 3, "disagree": 0}, "on_each_pair's_order": {"agree": 3, "disagree": 0}, "mean_difference": -1.67, "mean_absolute_difference_as_percent_of_the_mean_size": 16.6, "mean_absolute_difference_in_changes_between_members_as_percent_of_their_mean_size": 17.3}, "LDA against r²SCAN+rVV10": {"on_each_member's_sign": {"agree": 3, "disagree": 0}, "on_each_pair's_order": {"agree": 3, "disagree": 0}, "mean_difference": 0.167, "mean_absolute_difference_as_percent_of_the_mean_size": 3.7, "mean_absolute_difference_in_changes_between_members_as_percent_of_their_mean_size": 13.3}}}, {"quantity": "the permittivity between fields of ±1 MV/cm along the most polarisable axis", "methods_and_checks": ["DFT in VASP at 0 K, in small ordered cells, from structures that the learned potential PET-MAD proposed. Each functional has its own relaxations. Of the checks against measurements that bear on such cells, r²SCAN+rVV10 passed none and missed 1, as the members' records say. A doped cell is one arrangement in one shape of cell, either of which can decide the sign of a change."], "members": [{"member": "Be", "note": "Its own record lists a doubt.", "r²SCAN+rVV10": 183.0, "PBEsol": 245.0, "LDA": 170.0}, {"member": "Mg", "note": "Its own record lists a doubt.", "r²SCAN+rVV10": 83.2, "PBEsol": 89.3, "LDA": 85.3}, {"member": "Zn", "note": "Its own record lists a doubt.", "r²SCAN+rVV10": 138.0, "PBEsol": 171.0, "LDA": 146.0}], "agreement": {"margin": 5.1, "all methods": {"on_each_member's_sign": {"agree": 3, "disagree": 0}, "on_each_pair's_order": {"agree": 3, "disagree": 0}}, "PBEsol against r²SCAN+rVV10": {"on_each_member's_sign": {"agree": 3, "disagree": 0}, "on_each_pair's_order": {"agree": 3, "disagree": 0}, "mean_difference": 33.7, "mean_absolute_difference_as_percent_of_the_mean_size": 25.0, "mean_absolute_difference_in_changes_between_members_as_percent_of_their_mean_size": 56.0}, "LDA against r²SCAN+rVV10": {"on_each_member's_sign": {"agree": 3, "disagree": 0}, "on_each_pair's_order": {"agree": 3, "disagree": 0}, "mean_difference": -0.967, "mean_absolute_difference_as_percent_of_the_mean_size": 5.7, "mean_absolute_difference_in_changes_between_members_as_percent_of_their_mean_size": 21.0}}}, {"quantity": "the gap, in eV", "methods_and_checks": ["DFT in VASP at 0 K, in small ordered cells, from structures that the learned potential PET-MAD proposed. Each functional has its own relaxations, but for the hybrids and any G₀W₀, which are on the r²SCAN+rVV10 structures. Of the checks against measurements that bear on such cells, HSE06 passed 1 and missed none, as the members' records say. A doped cell is one arrangement in one shape of cell, either of which can decide the sign of a change."], "members": [{"member": "Be", "note": "Its own record lists a doubt.", "r²SCAN+rVV10": 2.31, "PBEsol": 1.95, "LDA": 1.93, "HSE06": 3.49, "dielectric-dependent hybrid": 3.22}, {"member": "Mg", "note": "Its own record lists a doubt.", "r²SCAN+rVV10": 2.44, "PBEsol": 2.12, "LDA": 2.05, "HSE06": 3.64, "dielectric-dependent hybrid": 3.45}, {"member": "Zn", "note": "Its own record lists a doubt.", "r²SCAN+rVV10": 2.16, "PBEsol": 1.84, "LDA": 1.79, "HSE06": 3.39, "dielectric-dependent hybrid": 3.09}], "agreement": {"margin": 0.02, "all methods": {"on_each_member's_sign": {"agree": 3, "disagree": 0}, "on_each_pair's_order": {"agree": 3, "disagree": 0}}, "PBEsol against r²SCAN+rVV10": {"on_each_member's_sign": {"agree": 3, "disagree": 0}, "on_each_pair's_order": {"agree": 3, "disagree": 0}, "mean_difference": -0.333, "mean_absolute_difference_as_percent_of_the_mean_size": 14.5, "mean_absolute_difference_in_changes_between_members_as_percent_of_their_mean_size": 14.3}, "LDA against r²SCAN+rVV10": {"on_each_member's_sign": {"agree": 3, "disagree": 0}, "on_each_pair's_order": {"agree": 3, "disagree": 0}, "mean_difference": -0.38, "mean_absolute_difference_as_percent_of_the_mean_size": 16.5, "mean_absolute_difference_in_changes_between_members_as_percent_of_their_mean_size": 7.1}, "HSE06 against r²SCAN+rVV10": {"on_each_member's_sign": {"agree": 3, "disagree": 0}, "on_each_pair's_order": {"agree": 3, "disagree": 0}, "mean_difference": 1.2, "mean_absolute_difference_as_percent_of_the_mean_size": 52.2, "mean_absolute_difference_in_changes_between_members_as_percent_of_their_mean_size": 17.9}, "dielectric-dependent hybrid against r²SCAN+rVV10": {"on_each_member's_sign": {"agree": 3, "disagree": 0}, "on_each_pair's_order": {"agree": 3, "disagree": 0}, "mean_difference": 0.95, "mean_absolute_difference_as_percent_of_the_mean_size": 41.2, "mean_absolute_difference_in_changes_between_members_as_percent_of_their_mean_size": 35.7}}}]}